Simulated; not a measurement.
{"formula": "Na2Ge2Se5", "space_group": "Pna2_1", "property": "relaxed structure and formation energy", "method": {"name": "r²SCAN+rVV10", "program": "dft"}, "notes": ["The hull is built from a list of measured and predicted phases of these elements, in the same method. Most of those were relaxed by a learned potential and then loosely by DFT, which in a few left the potential's cell as it was.", "A label such as Na1 counts that element's sites, in the structure's order.", "The formation energy is relative to bcc Na, diamond Ge and trigonal Se.", "The gap in r²SCAN+rVV10 is typically 20 to 30% too narrow, by our tests."], "values": {"formation_energy_eV_per_atom": -0.707, "energy_above_hull_meV_per_atom": 0, "cohesive_energy_eV_per_atom": 3.36, "band_gap_eV": 1.87, "gap_is_direct": false, "least_direct_gap_eV": 1.91, "density_g_per_cm3": 4.11, "volume_Å3_per_atom": 26.33, "magnetic_order": "none", "dimensions_of_bonding": 3, "is_polar": true, "nearest_neighbours_Å": {"Ge–Se": 2.28, "Na–Se": 2.9}, "neighbours": {"Na1": "6 Se (5 at 2.94 to 3.11 and 1 at 3.55 Å) [NaSe₆ octahedron, uneven bonds, angles 73 to 108°; 1 more Se at 4.10 Å]", "Na2": "6 Se at 2.90 to 3.22 Å [1 more Se at 3.78 Å]", "Ge1 and Ge2": "4 Se at 2.28 to 2.41 Å [GeSe₄ tetrahedron, angles 97 to 120°]", "Se1 and Se2": "1 Ge at 2.28 to 2.29 Å and 4 Na at 2.90 to 3.11 Å", "Se3 and Se4": "2 Ge at 2.38 to 2.40 Å (104 to 111° apart) and 1 Na at 3.18 to 3.55 Å", "Se5": "2 Ge at 2.40 and 2.41 Å (106° apart) and 2 Na at 3.11 and 3.22 Å"}, "shortest_distances_of_other_pairs_Å": {"Na–Ge": 3.56, "Ge–Ge": 3.78}, "lowest_mixture_of_other_formulas": [{"formula": "Na2GeSe3", "space_group": "P2_1/c", "share_of_atoms": 0.667, "formation_energy_eV_per_atom": -0.889, "structure_is_from": "the Materials Project"}, {"formula": "GeSe2", "space_group": "I-42d", "share_of_atoms": 0.333, "formation_energy_eV_per_atom": -0.301, "structure_is_from": "the Materials Project"}], "energy_above_that_mixture_meV_per_atom": -14}, "measured": ["Measured at 293 K: a = 14.095 Å, b = 6.167 Å and c = 10.991 Å (Revue de Chimie Minerale 21, 817, 1984; COD 1518070). The relaxed volume is 0.8% smaller. In the measured cell, the relaxed fractional coordinates put every atom within 0.10 Å of its measured place.", "Measured on Na2Ge2Se5 (orthorhombic, first modification): density 4.07 g/cm³ (X-ray density).", "Measured on Na2Ge2Se5 (orthorhombic, first modification): density 4.071 g/cm³ (X-ray density).", "Measured: volume 26.54 Å³/atom (293 K, diffraction)."], "structure": {"cell": {"a": 13.852, "b": 6.146, "c": 11.132}, "sites": [["Na", "4a", 0.0351, -0.0008, 0], ["Na", "4a", 0.0645, 0.4969, 0.2505], ["Ge", "4a", 0.1548, 0.5434, 0.5492], ["Ge", "4a", 0.2075, 0.037, 0.3573], ["Se", "4a", -0.0046, 0.4993, 0.501], ["Se", "4a", 0.0614, 0.9996, 0.2645], ["Se", "4a", 0.1601, 0.3937, 0.7464], ["Se", "4a", 0.2132, 0.9076, 0.5607], ["Se", "4a", 0.2396, 0.9038, 0.8965]], "relaxed_in": "r²SCAN+rVV10", "before_relaxation": {"source": "a measured one from the Crystallography Open Database", "space_group": "Pna2_1", "cell": {"a": 14.095, "b": 6.167, "c": 10.991}, "sites": [["Na", "4a", 0.0368, 0.004, 0], ["Na", "4a", 0.0682, 0.499, 0.252], ["Ge", "4a", 0.157, 0.5361, 0.5561], ["Ge", "4a", 0.208, 0.0281, 0.3638], ["Se", "4a", 0.0002, 0.4918, 0.5028], ["Se", "4a", 0.0669, 0.999, 0.2685], ["Se", "4a", 0.1608, 0.3806, 0.754], ["Se", "4a", 0.2155, 0.895, 0.5672], ["Se", "4a", 0.2394, 0.8896, 0.9042]]}}, "notes_on_the_results": {"notes": ["DFT reaches this structure both by itself and after a learned potential has taken the relaxation's first steps. No distortion of lower symmetry was looked for, except any that an order of spins or orbitals brings, so the crystal may be unstable against one.", "Through its 6 Se, Na1 shares edges with 4 Na and 2 Ge, and corners with 5 Na (Na–Se–Na 146 to 164°) and 4 Ge. Through its 6 Se, Na2 shares edges with 4 Na and 3 Ge, and corners with 5 Na (Na–Se–Na 157 to 178°) and 2 Ge. Through its 4 Se, Ge1 shares edges with 3 Na, and corners with 2 Na and 3 Ge (Ge–Se–Ge 104 to 111°). Through its 4 Se, Ge2 shares edges with 2 Na, and corners with 4 Na and 3 Ge (Ge–Se–Ge 104 to 111°).", "Another structure of this formula, a measured one (COD 8104433) in space group Cmcm, lies 14 meV per atom above the crystal.", "The relaxed crystal is itself among the listed phases, one from the Materials Project, and the Materials Project or the COD lists a sample in its space group.", "No moments survive from a start with parallel spins.", "The band gap is indirect, from a point near k = (0, 0.47, 0) to Γ. The least direct gap lies at Γ. Here k is in the reciprocal axes of the conventional cell."], "on_the_method": {"known_error": "On compounds with a large volume per atom in our tests, it missed measured formation enthalpies by 0.06 eV per atom and volumes by 1.7% on average. Its competing phases and elements may have used any of our builds. Put on one zero, their energies agreed within 0.13 meV per atom in nine of ten, but about one magnetic run in fifty ended in another state."}}, "run_times": {"relaxation_and_ground_state": ["The learned potential PET-MAD, first guess at the structure, which DFT may not use (36 atoms): 18 s on 4 vCPUs (AMD EPYC).", "r²SCAN+rVV10 single point, 3 runs (36 atoms): from 18 s (12 k-points, spin-polarised) to 59 s (54 k-points) on 16 vCPUs, summing to 1.7 min.", "r²SCAN+rVV10 relaxation, 2 runs (36 atoms, 7 steps): 42 s (12 k-points) and 92 s (8 k-points) on 16 vCPUs.", "r²SCAN+rVV10 single point with band energies, 2 runs (36 atoms, 12 k-points): 32 s (bands at 40 k-points) and 59 s (bands at 17 k-points) on 16 vCPUs.", "Together these used 88 vCPU-minutes."]}}